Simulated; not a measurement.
{"formula": "Pb8Zr5Ti3O24", "space_group": "Pm", "property": "effective masses", "method": {"name": "r²SCAN without spin–orbit coupling or phonons, as the bare bands' conductivity masses, averaged over each edge's carriers at 300 K", "program": "The DFT code and BoltzTraP2 26.3.1"}, "notes": ["A carrier's mass is the harmonic mean over directions.", "The distance to the next band is the least at one k-point, among the states within 0.1 eV of the edge.", "Spin–orbit coupling on its heavy atoms can change the masses markedly.", "Values are capped at 50 mₑ. A heavier mass is only rough, and the interpolation's noise can make it far too light.", "The calculated cell is nearly 4 copies of a smaller one. That folds the bands, so the next band can be the same one, brought from another wavevector.", "The remaining notes are on the crystal's structure and ground state.", "The gap in r²SCAN is typically 20 to 30% too narrow, by our tests.", "With spin–orbit coupling a gap in r²SCAN is usually too narrow, so it needn't be nearer the real one than the gap without."], "caution": "Some of these results are doubtful; see the notes after them.", "structure": {"cell": {"a": 8.186, "b": 8.097, "c": 8.428, "beta": 91}, "sites": [["Pb", "2c", 0, 0.2483, 0], ["Pb", "2c", 0.035, 0.2499, 0.53], ["Pb", "2c", 0.487, 0.251, 0.5117], ["Pb", "2c", 0.5142, 0.2606, 0.0222], ["Zr", "1a", 0.2794, 0, 0.2342], ["Zr", "1a", 0.7714, 0, 0.7322], ["Zr", "1a", 0.7816, 0, 0.2421], ["Zr", "1b", 0.7731, 0.5, 0.7322], ["Zr", "1b", 0.7842, 0.5, 0.2432], ["Ti", "1a", 0.2805, 0, 0.7485], ["Ti", "1b", 0.2737, 0.5, 0.2426], ["Ti", "1b", 0.2797, 0.5, 0.7532], ["O", "1a", 0.0356, 0, 0.2171], ["O", "1a", 0.0538, 0, 0.6993], ["O", "1a", 0.2778, 0, 0.9596], ["O", "1a", 0.3065, 0, 0.4713], ["O", "1a", 0.5244, 0, 0.7214], ["O", "1a", 0.5343, 0, 0.1887], ["O", "1a", 0.7831, 0, 0.4779], ["O", "1a", 0.8152, 0, 0.9694], ["O", "1b", 0.0485, 0.5, 0.2211], ["O", "1b", 0.0538, 0.5, 0.7019], ["O", "1b", 0.2849, 0.5, 0.9615], ["O", "1b", 0.3024, 0.5, 0.4564], ["O", "1b", 0.5241, 0.5, 0.7171], ["O", "1b", 0.533, 0.5, 0.1964], ["O", "1b", 0.7887, 0.5, 0.4784], ["O", "1b", 0.8102, 0.5, 0.9712], ["O", "2c", 0.2869, 0.2515, 0.7074], ["O", "2c", 0.302, 0.2596, 0.2118], ["O", "2c", 0.7871, 0.2508, 0.196], ["O", "2c", 0.8184, 0.2501, 0.7211]], "relaxed_in": "r²SCAN", "starting_structure": "a calculated one from the Open Quantum Materials Database"}, "values": {"electron_mass_mₑ": 4.0, "electron_masses_by_direction_mₑ": {"along a": 2.3, "along b": 3.1, "along c": "over 50"}, "electron_density_of_states_mass_mₑ": 5.0, "effective_density_of_conduction_states_at_300_K_per_cm3": 2.8e+20, "distance_to_the_next_conduction_band_eV": 0.09, "hole_mass_mₑ": 0.69, "hole_masses_by_direction_mₑ": {"along b": 0.44, "at 4° from a": 0.88, "at 4° from the normal to the ab plane": 1.1}, "hole_density_of_states_mass_mₑ": 0.74, "effective_density_of_valence_states_at_300_K_per_cm3": 1.6e+19, "distance_to_the_next_valence_band_eV": 0.04}, "ground_state": {"method": "r²SCAN", "program": "dft", "energy_above_hull_meV_per_atom": 35, "magnetic_order": "none"}, "notes_on_the_results": {"notes": ["Electrons: 2.34 mₑ along a, 3.08 along b and 270 along c, with a harmonic mean of 3.96. Their density-of-states mass, with all bands and valleys, is 4.97 mₑ. At the edge's own wavevector, the next band lies 0.12 eV higher. Among the states within 0.1 eV of the edge, that vertical distance falls to about 0.09 eV.", "The remaining notes are on the crystal's structure and ground state.", "The ground state's band edges weren't searched for again with spin–orbit coupling, so its gap with that may be too wide."], "on_the_method": {"known_error": "We have no test on bands as narrow as its electrons', whose masses depend strongly on the functional, and whose real carriers often hop as small polarons."}}, "run_times": {"this_property": ["r²SCAN single point with band energies, 6 runs (40 atoms, 3×3×3 k-mesh): from 28 s (bands at 33 k-points) to 2.6 min (bands at 320 k-points) on 16 vCPUs (AMD EPYC), summing to 11 min.", "BoltzTraP2, band interpolation and Boltzmann transport (40 atoms, 9 bands, 629 irreducible k-points): 15 s on 4 vCPUs (AMD EPYC).", "Together these used 3.0 vCPU-hours."]}}